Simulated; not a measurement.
{"formula": "Ca3LaNi2", "space_group": "C2/m", "property": "magnetic moments under pressure", "method": {"name": "r²SCAN+rVV10, from cells of slightly less and more volume with the shape and atoms relaxed, at 0 K", "program": "dft", "known_error": "In our tests of r²SCAN on three strongly magnetic metals, the net moment's fall with pressure was within 12% of the measured one in two of them, but three times too small in YFe₂, and in 29 crystals whose d ln m/d ln V was 1 or more, another meta-GGA found no magnetic order in half, and typically differed by a factor of two in the rest."}, "notes": ["Its molecules, chains or layers are only weakly bound to one another, so the modulus, and any slope per GPa, is rough."], "caution": "The crystal's structure or ground state is in some doubt; see the notes after the results.", "structure": {"cell": {"a": 17.237, "b": 3.969, "c": 11.872, "beta": 122.38}, "sites": [["Ca", "4i", 0.0877, 0, 0.4418], ["Ca", "4i", 0.0876, 0, 0.9436], ["Ca", "4i", 0.3441, 0, 0.7473], ["La", "4i", 0.3289, 0, 0.2407], ["Ni", "4i", 0.2605, 0, 0.9472], ["Ni", "4i", 0.2632, 0, 0.4584]], "relaxed_in": "r²SCAN+rVV10", "starting_structure": "a calculated one from the Alexandria database"}, "values": {"log_moment_slope_with_log_volume": 0.02, "hydrostatic_bulk_modulus_GPa": 27.6}, "ground_state": {"method": "r²SCAN+rVV10", "program": "dft", "energy_above_hull_meV_per_atom": 47, "magnetic_order": "ferrimagnetic", "kind_of_order_is_decided_in_this_method": false}, "notes_on_the_results": {"notes": ["With 2% less and more volume (steps of 0.02 in ln V), and the shape and atoms relaxed, in the same magnetic order, the pressure changes by +0.58 and −0.52 GPa, which is a bulk modulus of 27.6 GPa. Each 1% of volume changes a by 0.44%, b by 0.22% and c by 0.44%, and the angles too.", "The integral of the spin density's size, which is 0.16 μB per atom, changes by +0.13% when squeezed and by +0.23% when stretched, so d ln m/d ln V is 0.02. The net moment changes by −0.012 and +0.011 μB per formula unit.", "The remaining notes are on the crystal's structure and ground state.", "The magnetic order is undecided, since a rougher run with opposed spins, which are slight within the atomic spheres, ended near or below parallel spins and wasn't followed up. DFT often gives a metal weak moments that the real one lacks, so this one's may not be real."]}, "run_times": {"this_property": ["r²SCAN+rVV10 relaxation in a fixed cell, 7 runs (12 atoms, 300 k-points, spin-polarised): from 2.5 min (2 steps) to 5.2 min (4 steps) on 16 vCPUs, summing to 28 min."]}}